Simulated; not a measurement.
{"formula": "CaNi3B2", "space_group": "P6/mmm", "property": "electric field gradients and quadrupole couplings", "method": {"name": "r²SCAN", "program": "our DFT code", "known_error": "In our tests on 74 crystals, 83 quadrupole couplings of various elements lay typically 10% from the measured ones, and within 25% four times in five, though small ones can be far off."}, "notes": ["The gradients are for atoms at rest. Vzz is the tensor's principal value of largest size. A coupling is the size of eQVzz/h, for the isotope's tabulated quadrupole moment Q (Stone, IAEA, INDC(NDS)-0833, 2021).", "The gradient at Ni is less sure than the known error says. In our repeats of gradients over 0.3 × 10²¹ V/m² that passed our other checks, our DFT code's and VASP's sizes differed by over a quarter at 17 of 48 sites of Ni and 12 of 44 of Ir, against 4% of all others."], "caution": "Some of these results are doubtful; see the notes after them.", "values": {"sites": {"Ca": {"Vzz_1e21_V_per_m2": 5.68, "asymmetry": 0.0, "isotope": "43Ca", "quadrupole_coupling_size_MHz": 5.6, "highest_NQR_line_MHz": 1.2}, "Ni": {"Vzz_1e21_V_per_m2": 1.43, "asymmetry": 0.0, "isotope": "61Ni", "quadrupole_coupling_size_MHz": 5.58, "highest_NQR_line_MHz": 2.79}, "B": {"Vzz_1e21_V_per_m2": -0.5, "asymmetry": 0.0, "Vzz_axis": "along c", "isotope": "11B", "quadrupole_coupling_size_MHz": 0.491, "highest_NQR_line_MHz": 0.246}}}, "structure": {"cell": {"a": 4.998, "c": 3.027}, "sites": [["Ca", "1a", 0, 0, 0], ["Ni", "3g", 0.5, 0, 0.5], ["B", "2c", "1/3", "2/3", 0]], "relaxed_in": "r²SCAN", "starting_structure": "a calculated one from the Alexandria database"}, "ground_state": {"method": "r²SCAN", "program": "our DFT code", "energy_above_hull_meV_per_atom": 30, "magnetic_order": "none"}, "notes_on_the_results": {"notes": ["By Löwdin's projections, B's p orbital along the axis of Vzz holds 0.97 electrons, and the two across it 0.91 each on average. These counts move charge from anions to cations, so they compare only between sites with like neighbours, and to about 0.03 electron. In our tests an imbalance of under 0.2 electron followed the gradient poorly.", "At Ca and Ni, a coarser mesh of k-points may change the gradient by up to a quarter, or by 0.04 × 10²¹ V/m² where it is small.", "The remaining notes are on the crystal's structure and ground state.", "Another structure of this formula, one built by analogy with a form of MgNi₃B₂, in space group P6_422, lies 9 meV per atom below the crystal."]}, "run_times": {"this_property": ["Our DFT code, r²SCAN single point with electric field gradients, 2 runs (6 atoms): 15 s (3,549 k-points) and 23 s (7,803 k-points) on 4 vCPUs (AMD EPYC).", "Our DFT code, r²SCAN single point (6 atoms, 1,700 k-points): 11 s on 4 vCPUs (AMD EPYC).", "Together these used 3.3 vCPU-minutes."]}}